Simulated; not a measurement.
{"formula": "Hf2GaC", "space_group": "R-3m", "property": "surface energy and work function", "of": {"face": "(1 0 -1 1)", "termination": "half a plane of Ga, with Hf at 0.64 Å beneath it as cut"}, "method": {"name": "r²SCAN on a slab", "program": "dft", "known_error": "In our r²SCAN tests, work functions were 0.2 eV too low on average and up to 0.7 (37 faces of 16 crystals), and five elements' mean surface energies within 21% of measurement; compounds' are untested."}, "notes": ["The surface stress is rough: in our test on one face of a metal, it went from 0.8 to 1.9 N/m with the mesh and the thickness.", "The cut leaves half of one plane on each side, and a face that ends in a whole plane can have very different values.", "The cut breaks 26.2 Hf–Hf (3.14 to 3.28 Å), 13.1 Hf–Ga (2.91 Å), 8.7 Ga–Ga (3.28 Å) and 8.7 Hf–C (2.27 Å) bonds per nm², for the two new faces together.", "The slab is bare and stoichiometric. A learned potential (PET-OMat) chose its cut and starting positions, from which r²SCAN relaxed it. A reconstruction may have been missed, and no other thickness was tried.", "The values leave out spin–orbit coupling."], "caution": "The crystal's structure or ground state is in some doubt; see the notes after the results.", "values": {"surface_energy_J_per_m2": 2.3, "work_function_eV": 3.64, "tensile_surface_stress_averaged_over_directions_N_per_m": 1.4, "outer_atoms_move_out_from_slab_middle_A": {"Ga": -0.53}}, "structure": {"cell": {"a": 3.278, "c": 20.782}, "sites": [["Hf", "6c", 0, 0, 0.2268], ["Ga", "3a", 0, 0, 0], ["C", "3b", 0, 0, 0.5]], "relaxed_in": "r²SCAN", "starting_structure": "a calculated one from the Alexandria database", "slab": {"atoms": 48, "thickness_A": 16.9, "surface_cell": {"a": 3.28, "b": 13.98, "gamma": 90.0}}}, "ground_state": {"method": "r²SCAN", "program": "dft", "energy_above_hull_meV_per_atom": 43, "magnetic_order": "none"}, "notes_on_the_results": {"notes": ["Another cut of this face gives 2.36 J/m², as the mean of its two sides.", "The remaining notes are on the crystal's structure and ground state.", "Another structure of this formula, one built by analogy with a form of Hf₂InC, in space group P6_3/mmc, lies 22 meV per atom below the crystal."]}, "run_times": {"this_property": ["The learned potential PET-OMat, first guess at the structure, which DFT may not use (4 atoms): 7 s on 4 vCPUs (AMD EPYC).", "The learned potential PET-OMat, screening and relaxations of candidate slabs, 3 runs (at most 112 atoms): from 29 s (1 face) to 3.7 min (12 faces) on 16 vCPUs (AMD EPYC), summing to 5.2 min.", "r²SCAN relaxation in a fixed cell, 3 runs (cell with vacuum, 6 steps): from 37 s (24 atoms, 55 k-points) to 1.9 min (48 atoms, 33 k-points) on 16 vCPUs (AMD EPYC), summing to 4.5 min.", "r²SCAN relaxation in a fixed cell (8 atoms, 121 k-points, cell with vacuum, 5 steps): 24 s on 4 vCPUs (AMD EPYC).", "r²SCAN single point, 4 runs: from 36 s (8 atoms, 1,632 k-points) to 2.4 min (48 atoms, 68 k-points, cell with vacuum) on 16 vCPUs (AMD EPYC), summing to 5.8 min.", "r²SCAN single point, 4 runs: from 23 s (8 atoms, 289 k-points, cell with vacuum) to 65 s (4 atoms, 3,264 k-points) on 4 vCPUs (AMD EPYC), summing to 3.0 min.", "Together these used 4.3 vCPU-hours.", "These runs were for 4 cuts of its faces together."]}}